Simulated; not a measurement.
{"property": "binding energies and charge levels of a defect pair", "host": "SiGe, ordered as zinc blende (the real alloy is random)", "formula": "SiGe", "space_group": "F-43m", "defect": "an interstitial F next to an interstitial H", "symbol": "F_i–H_i", "method": "The defects' values and the gaps are calculated by DFT, and not measured. The main ones are the hybrid HSE06's, with r²SCAN's beside them where those were obtained. The program is the DFT code, a plane-wave PAW code, at 420 eV, with one mean-value k-point in each supercell. In every functional the cell is held at r²SCAN's lattice, and the host's sites and the distances between them are r²SCAN's. At each charge r²SCAN relaxed many starts in the small cell (sites, bonds made or broken, spins and random moves), and the best of those in the main cell. HSE06 then relaxed the best few at the charges that might be stable, with further starts where a carrier might settle on one atom. In the main cell the lowest states' energies add r²SCAN's change from that k-point to a 2×2×2 mesh. Charged cells have Kumagai and Oba's correction (Phys. Rev. B 89, 195205), by our own code, with the static permittivity. Band edges are the perfect crystal's in the same functional, a hybrid's from a coarse mesh plus r²SCAN's change to a fine one, and they aren't shifted to the measured gap. As a check of the size, r²SCAN's lowest structures were relaxed again in the large cell. There is no spin–orbit coupling, dispersion term or vibrational energy. Each run's spin is collinear and fixed. Open shells with no net spin were tried only on dangling bonds in a covalent crystal, or where some moments had turned over by themselves. Holes on separate anions were mostly tried only with parallel spins, so their net spin is undecided.", "known_error": "Against 60 measured levels of pairs, most of them in Si and none a deep one in an oxide, this method's HSE06 missed by 0.09 eV on average and by at most 0.42, so close levels or spins may be in the wrong order, and 14 of the 60 came out metastable or at or beyond a band's edge. Against 18 measured binding energies HSE06 missed by 0.21 eV on average and by at most 0.74, nearly always binding too strongly. Other functionals' values weren't checked against measurements. Levels in wide-gap oxides and nitrides are probably less sure, since they move with the share of exact exchange. The large cell moved about 95% of r²SCAN's levels and bindings by 0.09 eV or less, though it tends to move a layered host's further. Searching 61 defects again, with three times the random moves, found a lower state in HSE06 for 5 of them, by 0.2 to 0.5 eV, and at 7 of 183 stable charges.", "definitions": "The two parts are nearest neighbours of their kinds of site, and an interstitial lies beside its partner or on an atom beside it. A binding energy is the separate parts' energy less the pair's, so it's positive where they attract. At a fixed charge the parts share it in the cheapest way that their counted states allow, which may leave a hole (h⁺) or an electron (e⁻) to the crystal. At a given Fermi level each has its own stable charge, and electrons come and go at that level. A neutral defect is the lowest of its neutral state and its charged ones with their carriers given to the crystal, at the band's edge or self-trapped. Each charge has the lowest sites, shape and spin that were found for it, so a level may join states on unlike sites. Levels are thermodynamic. Stable charges, structures and unlabelled values are HSE06's. A level at or just beyond an edge is of a localised state, and may lie inside the real gap, above all where HSE06's is too narrow. Another functional's values are for the same charges, from its own valence band, and may lie outside its own gap. They're left out where no such state was obtained in it, or its lowest isn't counted. A state isn't counted if a carrier has over 30% of its weight spread on the far half of the atoms, so shallow, hydrogen-like levels are missing, and such a donor or acceptor shows as charged across the gap. Nor is one in which the host breaks down at an extreme charge, by joining its anions with more holes than the parts bring or by further atoms leaving their sites, though most that have a milder charge's shape do count, as do most pairs with v_O at +2. Such states weren't searched in full. A state's energy is its cell's less the perfect cell's, with its electrons exchanged at the valence band's top and no reservoir for its atoms. Its nearest atoms are in Å from its middle. An atom's moment is the spin in its share of the cell, which can be a neighbour's dangling bond's. A small v is a vacancy.", "notes_with_values_in_HSE06_unless_they_name_another_method": ["Some of these results are doubtful; see the notes after them."], "band_gap_eV": {"HSE06": 1.1, "r2SCAN": 0.77}, "binding_energies": {"at_fixed_charge": [{"reaction": "F_i(-1) + H_i(+1) → F_i–H_i(0)", "binding_eV": {"HSE06": 1.21, "r2SCAN": 1.17, "r2SCAN_in_the_large_cell": 1.17}}], "by_fermi_level_in_HSE06": [{"fermi_level": "the valence band's top", "reaction": "F_i(+1) + H_i(+1) + 2 e⁻ → F_i–H_i(0)", "binding_eV": {"HSE06": 0.47}}, {"fermi_level": "mid-gap", "reaction": "F_i(-1) + H_i(-1) → F_i–H_i(0) + 2 e⁻", "binding_eV": {"HSE06": 1.1}}, {"fermi_level": "the conduction band's bottom", "reaction": "F_i(-1) + H_i(-1) → F_i–H_i(0) + 2 e⁻", "binding_eV": {"HSE06": 0.01}}], "between_neutral_defects_in_HSE06": {"binding_eV": {"HSE06": 2.01}, "with_their_carriers_in_the_crystal": ["F_i(-1)"]}}, "stable_charges_in_HSE06": [0], "charge_transition_levels": [], "parts_alone": {"F_i": {"stable_charges_in_HSE06": [1, -1], "charge_transition_levels": [{"transition": "(+1/-1)", "above_valence_band_eV": {"HSE06": 0.37, "r2SCAN": 0.14, "r2SCAN_in_the_large_cell": 0.15}, "below_conduction_band_in_HSE06_eV": 0.72}], "levels_of_metastable_charges_between": [{"transition": "(+1/0)", "above_valence_band_eV": {"HSE06": 0.83}, "below_conduction_band_in_HSE06_eV": 0.26}]}, "H_i": {"stable_charges_in_HSE06": [1, -1], "charge_transition_levels": [{"transition": "(+1/-1)", "above_valence_band_eV": {"HSE06": 0.49, "r2SCAN": 0.29, "r2SCAN_in_the_large_cell": 0.29}, "below_conduction_band_in_HSE06_eV": 0.6}], "levels_of_metastable_charges_between": [{"transition": "(+1/0)", "above_valence_band_eV": {"HSE06": 0.8, "r2SCAN": 0.55, "r2SCAN_in_the_large_cell": 0.52}, "below_conduction_band_in_HSE06_eV": 0.3}, {"transition": "(0/-1)", "above_valence_band_eV": {"HSE06": 0.19, "r2SCAN": 0.03, "r2SCAN_in_the_large_cell": 0.06}, "below_conduction_band_in_HSE06_eV": 0.91}]}}, "states": [{"method": "HSE06, with r²SCAN's change to the finer mesh in its energy", "charge": 2, "stable_for_fermi_levels_eV": null, "net_spin_μB": 0, "structure": "One H lies between the sites, with 1 Si at 1.54 Å and 1 Ge at 1.80 Å. One F lies between the sites, with 1 Si at 1.66 Å and 1 Ge at 2.10 Å. Those two atoms are 2.34 Å apart. Of the host's other atoms, these have drawn apart: Ge–Si from 2.40 to 3.47 Å.", "energy_eV": {"HSE06": -821.956}, "of_which_Kumagai_Oba_correction_eV": 0.413}, {"method": "HSE06, with r²SCAN's change to the finer mesh in its energy", "charge": 1, "stable_for_fermi_levels_eV": null, "net_spin_μB": 1, "structure": "One Ge lies between the sites, with 1 H at 1.81 Å, 1 F at 2.38 Å and 3 Si at 2.38 to 2.72 Å. One F lies between the sites, with 1 Si at 1.64 Å and 1 H at 2.08 Å. One H lies between the sites, with 1 Si at 1.55 Å and 1 Ge at 1.81 Å. A 4-fold site of Ge is empty, 1.18 Å from the Ge, 1.25 Å from the F and 1.30 Å from the H. Its largest moments, in μB, are 0.34 on Ge.", "energy_eV": {"HSE06": -821.673}, "of_which_Kumagai_Oba_correction_eV": 0.115}, {"method": "HSE06, with r²SCAN's change to the finer mesh in its energy", "charge": 0, "stable_for_fermi_levels_eV": [0.0, 1.1], "net_spin_μB": 0, "structure": "One H lies between the sites, with 1 Ge at 1.57 Å and 1 Si at 1.77 Å. One F lies between the sites, with 1 Si at 1.69 Å. Those two atoms are 3.46 Å apart. Of the host's other atoms, these have drawn apart: Ge–Si from 2.40 to 3.34 Å.", "energy_eV": {"HSE06": -822.594}, "of_which_Kumagai_Oba_correction_eV": 0, "nearest_atoms": ["H -1.00 0.99 1.00", "F 1.00 -0.99 -1.00", "Ge -1.91 1.91 1.90", "Si 0.02 -0.02 -0.03", "Si 2.48 -2.47 0.36", "Si -0.37 -2.47 -2.49", "Si 2.48 0.37 -2.49", "Ge -1.82 -1.10 -1.11", "Ge 1.10 1.82 -1.11", "Ge 1.10 -1.10 1.82", "Ge 1.05 -3.84 -1.05", "Ge 1.05 -1.04 -3.85", "Ge 3.85 -1.04 -1.05", "Si -3.17 0.33 3.17", "Si -0.33 3.17 3.16", "Si -3.17 3.17 0.32"], "next_state_found": {"method": "HSE06, with r²SCAN's change to the finer mesh in its energy", "higher_by_eV": {"HSE06": 0.12}, "net_spin_μB": 0, "structure": "One H lies between the sites, with 1 Si at 1.55 Å. One F lies between the sites, with 1 Ge at 1.85 Å and 1 Si at 1.95 Å. Those two atoms are 3.50 Å apart. Of the host's other atoms, these have drawn apart: Ge–Si from 2.40 to 3.80 Å."}}, {"method": "HSE06, with r²SCAN's change to the finer mesh in its energy", "charge": -1, "stable_for_fermi_levels_eV": null, "net_spin_μB": 1, "structure": "One F lies between the sites, with 1 Si at 1.77 Å. One H lies between the sites, with 1 Si at 1.52 Å. Those two atoms are 2.37 Å apart. Of the host's other atoms, these have drawn apart: Ge–Si from 2.40 to 3.40 Å. Its largest moments, in μB, are 0.32 on Ge.", "energy_eV": {"HSE06": -820.989}, "of_which_Kumagai_Oba_correction_eV": 0.063}, {"method": "HSE06, with r²SCAN's change to the finer mesh in its energy", "charge": -2, "stable_for_fermi_levels_eV": null, "net_spin_μB": 0, "structure": "One H lies between the sites, with 1 Si at 1.60 Å. One F lies between the sites, with 1 Si at 1.86 Å. Those two atoms are 3.96 Å apart.", "energy_eV": {"HSE06": -820.137}, "of_which_Kumagai_Oba_correction_eV": 0.304}], "search": {"charges_tried": [-4, -3, -2, -1, 0, 1, 2, 3, 4], "r2SCAN_relaxations_in_the_small_cell": 500, "r2SCAN_relaxations_in_the_main_cell": 47, "HSE06_relaxations": 24}, "host_crystal": {"lattice": "relaxed in r²SCAN", "primitive_cell_Å": ["2.7725 -2.7725 0.0000", "-2.7725 0.0000 -2.7724", "2.7725 2.7725 0.0000"], "atoms_Å": ["Ge 2.7725 2.7725 0.0000", "Si 1.3863 -1.3863 -1.3862"], "static_permittivity_in_r2SCAN_xx_yy_zz": [13.0, 13.0, 13.0], "supercells": {"small": {"atoms": 64, "nearest_image_Å": 11.1}, "main": {"atoms": 216, "nearest_image_Å": 16.6, "matrix": [[3, 6, 3], [3, 0, 3], [3, 0, -3]], "k_point": [0.23, -0.23, -0.25]}, "large": {"atoms": 512, "nearest_image_Å": 22.2}}}, "notes_on_the_results": {"notes_with_values_in_HSE06_unless_they_name_another_method": ["F_i(+1) is metastable: in r²SCAN the same atoms are 0.20 eV lower as another defect, which isn't counted and wasn't itself searched. There: One Si lies 0.56 Å from a 4-fold site of Ge, with 1 F at 1.76 Å, 2 Si at 2.33 Å and 1 Ge at 2.37 Å. One F lies between the sites, with 2 Si at 1.75 to 1.76 Å. One Ge lies on a 4-fold site of Si, with 1 Si at 2.37 Å and 3 Ge at 2.43 to 2.45 Å.", "In r²SCAN, at some Fermi levels, the atoms of F_i are lower as another defect of charge +1, which isn't counted. There: One Si lies 0.56 Å from a 4-fold site of Ge, with 1 F at 1.76 Å, 2 Si at 2.33 Å and 1 Ge at 2.37 Å. One F lies between the sites, with 2 Si at 1.75 to 1.76 Å. One Ge lies on a 4-fold site of Si, with 1 Si at 2.37 Å and 3 Ge at 2.43 to 2.45 Å."]}, "run_times": ["search of many r²SCAN relaxations, four at a time, in the small cell, 13 runs (65 to 66 atoms): 588 to 1,718 s each on 16 vCPUs (AMD EPYC).", "r²SCAN relaxation, in the main cell, 48 runs: 5 to 11 s each on one H100.", "HSE06 band edges, in the primitive cell (2 atoms): 12 s on 32 vCPUs (AMD EPYC).", "r²SCAN band edges, in the primitive cell, 2 runs (2 atoms): 7 to 19 s each on 32 vCPUs (AMD EPYC).", "HSE06 relaxation, in the main cell, 25 runs: 10 to 36 s each on one H100.", "r²SCAN single point, in the main cell on 2×2×2 k-points, 31 runs: 7 to 14 s each on one H100.", "r²SCAN single point, in the main cell, 14 runs: 4 to 6 s each on one H100.", "r²SCAN relaxation, in the large cell, 3 runs: 13 to 16 s each on one H100."]}